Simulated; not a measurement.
{"formula": "CuMoF6", "space_group": "P-1", "property": "band gap and magnetic moments under pressure", "method": {"name": "r²SCAN+U (U = 2.7 eV on Mo), from cells of slightly less and more volume with the shape and atoms relaxed, at 0 K", "program": "dft", "known_error": "In our tests of r²SCAN on nine mostly stiff crystals without moments, the gap's dE/d ln V was on average 1.0 eV from the measured one and its dE/dP 7 meV per GPa, though a soft crystal's error per GPa can be many times that, and those tests say nothing of a magnet's slopes."}, "notes": ["The remaining notes are on the crystal's structure and ground state.", "The gap in r²SCAN+U may be too narrow, but a U on Mo or W can also open a gap in a crystal that is really a metal.", "r²SCAN+U can choose the wrong magnetic order, or give one to a crystal that really has none."], "caution": "Some of these results are doubtful; see the notes after them.", "values": {"gap_slope_with_pressure_meV_per_GPa": -4.5, "gap_slope_with_log_volume_eV": 0.12, "least_direct_gap_slope_with_log_volume_eV": -0.19, "log_moment_slope_with_log_volume": 0.0, "hydrostatic_bulk_modulus_GPa": 26.7}, "structure": {"cell": {"a": 4.937, "b": 5.078, "c": 5.443, "alpha": 62.43, "beta": 88.78, "gamma": 61.73}, "sites": [["Cu", "1a", 0, 0, 0], ["Mo", "1f", 0.5, 0, 0.5], ["F", "2i", 0.1234, 0.1227, 0.2601], ["F", "2i", 0.2405, 0.1438, 0.7559], ["F", "2i", 0.4113, 0.4669, 0.2615]], "relaxed_in": "r²SCAN+U (U = 2.7 eV on Mo)", "starting_structure": "a calculated one from the Materials Project"}, "ground_state": {"method": "r²SCAN+U", "program": "dft", "energy_above_hull_meV_per_atom": 0, "band_gap_eV": 0.97, "magnetic_order": "ferrimagnetic"}, "notes_on_the_results": {"notes": ["With 2% less and more volume (steps of 0.02 in ln V), and the shape and atoms relaxed, in the same magnetic order, the pressure changes by +0.60 and −0.47 GPa, which is a bulk modulus of 26.7 GPa. Each 1% of volume changes a by 0.44%, b by 0.58% and c by 0.09%, and the angles too.", "The r²SCAN+U gap changes by −3 meV when squeezed and by +2 meV when stretched, so dE/d ln V is 0.12 eV and dE/dP is −4.5 meV per GPa.", "The least direct gap changes by +4 meV when squeezed and by −4 meV when stretched, so its dE/d ln V is −0.19 eV and its dE/dP is 7.3 meV per GPa.", "The integral of the spin density's size, which is 0.36 μB per atom, changes by 0.00% when squeezed and by +0.01% when stretched, so d ln m/d ln V is 0.00. The net moment doesn't change.", "A slope of under 1 eV in the volume is within the method's error, so even its sign is unsure."]}, "run_times": {"this_property": ["r²SCAN+U relaxation in a fixed cell, 11 runs (8 atoms, 432 k-points, spin-polarised): from 16 s (3 steps) to 54 s (6 steps) on 16 vCPUs (AMD EPYC), summing to 5.9 min.", "r²SCAN+U single point with band energies, 3 runs (8 atoms, 432 k-points, bands at 129 k-points, spin-polarised): 14 to 19 s each on 16 vCPUs (AMD EPYC), summing to 49 s.", "Together these used 1.8 vCPU-hours."]}}